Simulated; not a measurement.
{"formula": "ZrTi2Ge", "space_group": "Cmcm", "property": "relaxed structure and formation energy", "method": {"name": "r²SCAN", "program": "dft", "known_error": "On alloys and other crystals with few anions or none in our tests, it missed measured formation enthalpies by 0.05 eV per atom and volumes by 1.5% on average. Its competing phases and elements may have used one too. Put on one zero, their energies agreed within 0.13 meV per atom in nine of ten, but about one magnetic run in fifty ended in another state."}, "notes": ["A learned potential took the relaxation's first steps, and DFT finished it. No distortion of lower symmetry was looked for, except any that an order of spins or orbitals brings, so the crystal may be unstable against one.", "The hull is built from a list of measured and predicted phases of these elements, in the same method. Most of those were relaxed by a learned potential and then loosely by DFT, which in a few left the potential's cell as it was.", "In our tests the cohesive energies of 22 transition metals missed by 0.4 eV per atom on average, and a compound carries its elements' errors in proportion.", "The states at the Fermi level are averaged over about 0.1 eV.", "A label such as Ti1 counts that element's sites, in the structure's order.", "The formation energy is relative to ω-Zr (lower in r²SCAN than its usual form), ω-Ti (lower in r²SCAN than its usual form) and diamond Ge.", "Our list of phases has no other structure of this formula, so none was compared."], "caution": "Some of these results are doubtful; see the notes after them.", "structure": {"cell": {"a": 3.853, "b": 19.504, "c": 3.843}, "sites": [["Zr", "4c", 0, 0.1962, 0.25], ["Ti", "4c", 0, 0.5566, 0.25], ["Ti", "4c", 0, 0.9419, 0.25], ["Ge", "4c", 0, 0.341, 0.25]], "relaxed_in": "r²SCAN", "before_relaxation": {"source": "a calculated one from the Alexandria database", "space_group": "Cmcm", "cell": {"a": 3.865, "b": 19.354, "c": 3.87}, "sites": [["Zr", "4c", 0, 0.1957, 0.25], ["Ti", "4c", 0, 0.5542, 0.25], ["Ti", "4c", 0, 0.9446, 0.25], ["Ge", "4c", 0, 0.3418, 0.25]]}}, "values": {"formation_energy_eV_per_atom": -0.619, "energy_above_hull_meV_per_atom": 4, "cohesive_energy_eV_per_atom": 5.35, "band_gap_eV": 0.0, "states_at_fermi_level_per_eV_per_atom": 0.69, "unenhanced_sommerfeld_coefficient_mJ_per_K2_per_mol_of_atoms": 1.62, "density_g_per_cm3": 5.97, "volume_Å3_per_atom": 18.05, "magnetic_order": "antiferromagnetic", "kind_of_order_is_decided_in_this_method": true, "net_moment_μB_per_formula_unit": 0.0, "dimensions_of_bonding": 3, "is_polar": false, "nearest_neighbours_Å": {"Ti–Ti": 2.72, "Ti–Ge": 2.75, "Zr–Ge": 2.82}, "neighbours": {"Zr": "5 Ge at 2.82 Å, 4 Ti (2 at 3.31 and 2 at 3.34 Å) and 4 Zr at 3.44 Å", "Ti1": "8 Ti (4 at 2.72, 2 at 2.93 and 2 at 2.95 Å), 2 Ge at 2.77 Å and 2 Zr at 3.34 Å [distorted cuboctahedron]", "Ti2": "8 Ti (4 at 2.72, 2 at 2.95 and 2 at 2.97 Å), 2 Ge at 2.75 Å and 2 Zr at 3.31 Å [distorted cuboctahedron]", "Ge": "4 Ti (2 at 2.75 and 2 at 2.77 Å) and 5 Zr at 2.82 Å"}, "shortest_distances_of_other_pairs_Å": {"Ge–Ge": 3.84}, "lowest_mixture_of_other_formulas": [{"formula": "ZrTiGe", "space_group": "P4/nmm", "share_of_atoms": 0.75, "formation_energy_eV_per_atom": -0.831, "structure_is_from": "our own calculations"}, {"formula": "Ti", "share_of_atoms": 0.25}], "energy_above_that_mixture_meV_per_atom": 4}, "notes_on_the_results": {"notes": ["The relaxed crystal is itself among the listed phases, one from Alexandria.", "Only some starts reach its moments, and DFT often gives such a metal moments that the real one lacks, so this one's may not be real."]}, "run_times": {"relaxation_and_ground_state": ["The learned potential PET-MAD, first guess at the structure, which DFT may not use (8 atoms): 11 s on 4 vCPUs (Intel Xeon).", "r²SCAN single point, 11 runs (8 atoms): from 7 s (60 k-points, spin-polarised) to 36 s (280 k-points, spin-polarised, light settings) on 4 vCPUs, summing to 3.4 min.", "r²SCAN single point, 12 runs (16 atoms, spin-polarised): from 14 s (140 k-points, light settings) to 56 s (192 k-points, light settings) on 16 vCPUs (AMD EPYC), summing to 5.2 min.", "r²SCAN relaxation (8 atoms, 256 k-points, 6 steps): 15 s on 4 vCPUs (AMD EPYC 9R45).", "r²SCAN relaxation, 2 runs: 11 s (8 atoms, 256 k-points, 7 steps) and 36 s (16 atoms, 128 k-points, spin-polarised, 6 steps) on 16 vCPUs (AMD EPYC).", "r²SCAN single point, 3 runs (8 atoms, 280 k-points, spin-polarised, light settings): 1.9 to 3.5 min each on 4 vCPUs (AMD EPYC), summing to 7.4 min.", "r²SCAN single point, 3 runs (16 atoms, spin-polarised, light settings): from 44 s (160 k-points) to 79 s (140 k-points) on 16 vCPUs (AMD EPYC), summing to 3.1 min.", "r²SCAN single point with band energies (16 atoms, 320 k-points, bands at 180 k-points, spin-polarised): 51 s on 16 vCPUs (AMD EPYC).", "Together these used 3.4 vCPU-hours."]}}